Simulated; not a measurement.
{"formula": "Sc4GaSbN", "space_group": "Cmcm", "property": "relaxed structure and formation energy", "method": {"name": "r²SCAN", "program": "dft", "known_error": "On compounds other than oxides and halides in our tests, it missed measured formation enthalpies by 0.06 eV per atom and volumes by 1.6% on average. Its competing phases and elements may have used any of our builds. Put on one zero, their energies agreed within 0.13 meV per atom in nine of ten, but about one magnetic run in fifty ended in another state."}, "notes": ["A learned potential took the relaxation's first steps, and DFT finished it. No distortion of lower symmetry was looked for, except any that an order of spins or orbitals brings, so the crystal may be unstable against one.", "The values with spin–orbit coupling rest on a further run, with no atom moved and the spins started along c. All the others leave it out.", "The hull is built from a list of measured and predicted phases of these elements, in the same method. Most of those were relaxed by a learned potential and then loosely by DFT, which in a few left the potential's cell as it was.", "In our tests the cohesive energies of 22 transition metals missed by 0.4 eV per atom on average, and a compound carries its elements' errors in proportion.", "The states at the Fermi level are averaged over about 0.1 eV.", "A label such as Sc1 counts that element's sites, in the structure's order.", "Our list of phases has no other structure of this formula, so none was compared."], "caution": "Some of these results are doubtful; see the notes after them.", "values": {"formation_energy_eV_per_atom": -1.169, "energy_above_hull_meV_per_atom": 71, "cohesive_energy_eV_per_atom": 4.92, "band_gap_eV": 0.0, "states_at_fermi_level_per_eV_per_atom": 0.57, "unenhanced_sommerfeld_coefficient_mJ_per_K2_per_mol_of_atoms": 1.34, "density_g_per_cm3": 4.7, "volume_Å3_per_atom": 19.44, "magnetic_order": "ferromagnetic", "kind_of_order_is_decided_in_this_method": true, "net_moment_μB_per_formula_unit": 0.8, "formation_energy_with_spin_orbit_eV_per_atom": -1.169, "band_gap_with_spin_orbit_eV": 0.0, "states_at_fermi_level_with_spin_orbit_per_eV_per_atom": 0.57, "dimensions_of_bonding": 3, "is_polar": false, "nearest_neighbours_Å": {"Sc–N": 2.16, "Sc–Ga": 2.91, "Sc–Sb": 2.92}, "neighbours": {"Sc1": "1 N at 2.33 Å, 3 Ga (1 at 2.91 and 2 at 3.07 Å), 2 Sb at 3.06 Å and 4 Sc at 3.22 Å", "Sc2": "1 N at 2.32 Å, 3 Sb (1 at 2.92 and 2 at 3.05 Å), 2 Ga at 3.05 Å and 4 Sc at 3.13 Å", "Sc3": "2 N at 2.16 Å (180° apart), 2 Ga at 2.96 Å, 2 Sb at 3.04 Å and 8 Sc at 3.04 to 3.22 Å", "Ga": "9 Sc at 2.91 to 3.07 Å", "Sb": "9 Sc at 2.92 to 3.06 Å", "N": "6 Sc (4 at 2.16, 1 at 2.32 and 1 at 2.33 Å) [NSc₆ octahedron]"}, "lowest_mixture_of_other_formulas": [{"formula": "Sc3GaN", "space_group": "Pm-3m", "share_of_atoms": 0.476, "formation_energy_eV_per_atom": -1.288, "structure_is_by_analogy": true}, {"formula": "Sc5GaSb3", "space_group": "Pnma", "share_of_atoms": 0.429, "formation_energy_eV_per_atom": -0.978, "structure_is_by_analogy": true}, {"formula": "ScN", "space_group": "Fm-3m", "share_of_atoms": 0.095, "formation_energy_eV_per_atom": -2.18, "structure_is_from": "the Materials Project"}], "energy_above_that_mixture_meV_per_atom": 71}, "structure": {"cell": {"a": 6.09, "b": 14.66, "c": 6.098}, "sites": [["Sc", "4c", 0, 0.0871, 0.25], ["Sc", "4c", 0, 0.4046, 0.25], ["Sc", "8d", 0.25, 0.25, 0], ["Ga", "4c", 0, 0.8884, 0.25], ["Sb", "4c", 0, 0.6041, 0.25], ["N", "4c", 0, 0.2463, 0.25]], "relaxed_in": "r²SCAN", "before_relaxation": {"source": "a calculated one from the Alexandria database", "space_group": "Cmcm", "cell": {"a": 6.122, "b": 14.692, "c": 6.128}, "sites": [["Sc", "4c", 0, 0.0882, 0.25], ["Sc", "4c", 0, 0.404, 0.25], ["Sc", "8d", 0.25, 0.25, 0], ["Ga", "4c", 0, 0.8886, 0.25], ["Sb", "4c", 0, 0.6036, 0.25], ["N", "4c", 0, 0.2469, 0.25]]}}, "notes_on_the_results": {"notes": ["The formation energy is relative to hcp Sc (ferromagnetic in r²SCAN, unlike the real metal; the moments lower that metal by about 40 meV per Sc atom), α-Ga, rhombohedral Sb and N₂ molecules.", "DFT often gives a metal weak moments that the real one lacks, so this one's may not be real."]}, "run_times": {"relaxation_and_ground_state": ["The learned potential PET-MAD, first guess at the structure, which DFT may not use (14 atoms): 11 s on 4 vCPUs (AMD EPYC).", "r²SCAN single point, 4 runs (14 atoms): from 11 s (120 k-points, light settings) to 54 s (120 k-points, spin-polarised, light settings) on 4 vCPUs (Intel Xeon), summing to 1.8 min.", "r²SCAN single point, 11 runs: from 12 s (14 atoms, 144 k-points, spin-polarised, light settings) to 1.9 min (28 atoms, 72 k-points, spin-polarised, light settings) on 16 vCPUs, summing to 9.4 min.", "r²SCAN relaxation, 2 runs (14 atoms, 144 k-points): 16 s (4 steps) and 61 s (spin-polarised, 6 steps) on 16 vCPUs (Intel Xeon).", "r²SCAN single point with band energies (14 atoms, 320 k-points, bands at 166 k-points, spin-polarised): 57 s on 16 vCPUs (Intel Xeon).", "r²SCAN single point with density of states (14 atoms, 72 k-points, 576-point k-mesh for the density of states, spin-polarised): 28 s on 16 vCPUs (Intel Xeon).", "r²SCAN+SOC single point with density of states (14 atoms, 72 k-points, 576-point k-mesh for the density of states): 92 s on 16 vCPUs (Intel Xeon).", "Together these used 3.8 vCPU-hours."]}}